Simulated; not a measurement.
{"material": "amorphous SiO₂/largely crystalline HfO₂ with an oxide layer of 75% Mg and 25% La", "family": "dipole layers between amorphous silica and largely crystalline hafnia", "design": {"dopant": "La", "codopant": "Mg", "share": 75}, "added_cations_1e14_per_cm2": {"La": 1.81, "Mg": 5.44}, "method": "Learned potentials made this structure. NEP89 quenched the two films, and PET-MAD relaxed them, and then, with every mass set to 25 u, melted the middle of the stack at 5000 K, held it at 3200 K for 4.5 ps, cooled it to 1400 K in 9 ps and then to 100 K, and relaxed it. r²SCAN at 500 eV (PAW, Γ point, dipole correction) then relaxed it for up to 12 steps, towards 0.12 eV/Å. Atoms tagged 0 stayed where the potentials put them, and those tagged 2 moved as one body. The undoped stacks' and crystalline oxides' values were calculated beforehand in the DFT code, with the same PAW files. A threshold shift is the vacuum step of a blank, which is the same stack with a layer of HfO₂, less this stack's.", "check_against_measurements": "This method missed its check: for six elements, differences between mean shifts were 0.32 V off, where 0.25 was allowed and predicting no change gives 0.44. That supports a large change's direction, and not its size. The other quantities are unchecked.", "limits": "There is no silicon channel, gate metal or fixed charge, and the layer was put at the interface by hand. The potentials have no explicit long-range electrostatics. PET-MAD's energies favour large dipoles more than r²SCAN's do, so it probably exaggerates differences between layers. The slab's free faces can set its gap. The melt's height is fixed by an assumed volume for each oxide, which the added thickness mostly repeats.", "note": "This is one small glass. Its step scatters from glass to glass by 0.6 to 1.2 V, depending on the layer, so only the mean of many is a prediction. A state's shares are as the DFT code divides it among the atoms, and another division would give other shares.", "zero_of_the_shifts": "The blank only adds HfO₂ to HfO₂, which should shift nothing, yet its vacuum step lies 0.26 ± 0.05 V from that of the stack with no layer, for an unknown cause. So the zero of these shifts is unsure by about that much, and those from the blank were mostly more negative than the measured ones.", "threshold_shift_of_all_cells_V": {"mean": -0.414, "standard_error": 0.083, "cells": 127, "mean_from_the_stack_with_no_layer": -0.152}, "r2SCAN": {"vacuum_step_hafnia_less_silica_eV": -1.803, "slab_gap_eV": 3.829, "highest_filled_state_shares": {"O": 0.94, "Si": 0.04, "Hf": 0.0, "La": 0.0, "Mg": 0.02}, "lowest_empty_state_shares": {"O": 0.39, "Si": 0.0, "Hf": 0.61, "La": 0.0, "Mg": 0.0}, "threshold_shift_V": 0.748, "largest_force_left_eV_per_angstrom": 0.098, "dopants": {"La": {"effective_coordination_number": 6.19, "oxygen_bond_angstrom": 2.496, "share_of_its_oxygens_on_Si": 0.67, "share_of_its_oxygens_on_Hf": 0.58}, "Mg": {"effective_coordination_number": 3.88, "oxygen_bond_angstrom": 1.965, "share_of_its_oxygens_on_Si": 0.5, "share_of_its_oxygens_on_Hf": 0.5}}, "Si_O_Si_bridges": 38, "oxygens_on_one_Si": 19, "O_O_bonds": 0}, "structure_from_the_learned_potentials": {"cell_angstrom": [10.5, 10.5, 29.0], "elements": "O Si O O O Si Si Si Si O O Si O O Si O O Si O O O Si O O O O O Si Si Si O O O O O Si O Si O Si O O O Si Si O O O Si Si O O Si O Si O O O O O O Si O O Si O O O O O O Si Hf O O Hf O Hf O Hf O O Hf O Hf O O O O O Hf Hf Hf O O Hf O O O Hf O Hf O Hf O O O O Hf Hf Hf Hf O Hf O O O Hf O O O O O Hf O Hf O O O O Hf O O O O Hf O O O O O Hf O O O La O Mg La Mg O Mg Mg O O Mg Mg O O O O", "tags": "00010110100001111010110111100011010001011100000110011110100001100101011122221121112222111111222122112222111122111222211221212211111221112122221111111111111111111", "positions_angstrom": [[9.705, 2.914, 5.546], [5.353, 4.503, 6.957], [2.316, 9.972, 6.07], [4.914, 4.013, 11.11], [0.91, 6.389, 7.886], [6.055, 5.377, 11.298], [5.181, 10.37, 12.018], [0.956, 6.766, 6.287], [1.583, 6.853, 12.128], [6.154, 0.969, 8.152], [7.594, 1.298, 5.984], [10.492, 2.656, 8.696], [0.578, 3.699, 7.601], [8.397, 0.104, 12.326], [4.054, 3.773, 9.554], [1.641, 6.9, 10.494], [1.788, 10.104, 10.64], [9.18, 1.547, 6.322], [5.409, 10.182, 10.378], [6.654, 5.392, 6.577], [2.804, 2.59, 11.951], [2.112, 9.876, 12.214], [1.204, 1.643, 9.074], [3.717, 9.836, 12.382], [5.908, 5.868, 12.829], [6.22, 9.424, 12.794], [7.64, 4.793, 11.255], [7.882, 5.614, 7.583], [3.874, 9.891, 6.607], [2.011, 6.292, 9.072], [0.826, 9.377, 17.897], [5.738, 6.521, 10.3], [5.508, 2.968, 6.44], [6.584, 5.103, 15.618], [10.183, 0.298, 5.973], [0.75, 9.684, 6.536], [4.953, 0.424, 5.904], [7.845, 9.118, 12.683], [9.308, 1.839, 7.921], [4.308, 2.768, 12.326], [9.787, 0.317, 10.197], [2.665, 4.663, 9.478], [0.666, 5.363, 5.464], [6.073, 1.426, 6.586], [3.725, 6.947, 6.769], [9.153, 5.271, 6.738], [5.13, 4.514, 8.578], [0.192, 6.208, 12.593], [0.942, 2.421, 16.151], [10.303, 4.247, 6.279], [4.221, 5.457, 6.312], [9.873, 3.624, 9.855], [0.754, 0.133, 9.516], [10.042, 2.17, 12.201], [8.259, 3.74, 10.097], [3.804, 10.355, 8.171], [7.907, 2.223, 10.611], [2.442, 7.147, 5.833], [4.506, 8.368, 6.532], [0.769, 9.697, 8.169], [0.193, 8.203, 6.07], [7.9, 4.32, 14.99], [5.276, 1.47, 12.285], [7.91, 7.113, 8.233], [4.909, 0.551, 9.121], [1.444, 0.332, 13.317], [7.689, 4.542, 8.804], [4.231, 2.115, 9.482], [3.37, 6.848, 8.366], [1.561, 8.4, 12.628], [8.06, 8.003, 11.503], [9.07, 1.25, 11.382], [0.784, 6.568, 23.098], [0.776, 2.566, 21.529], [0.784, 5.091, 21.714], [4.282, 1.314, 23.11], [2.541, 8.976, 19.815], [2.583, 10.458, 18.17], [2.533, 5.418, 23.53], [0.804, 2.824, 19.4], [9.204, 4.278, 16.023], [9.361, 8.997, 19.782], [6.031, 3.978, 22.004], [6.034, 0.166, 23.536], [0.78, 1.311, 23.109], [7.78, 10.345, 21.715], [3.944, 9.056, 17.377], [2.555, 3.86, 19.922], [6.367, 0.369, 16.073], [4.549, 0.784, 18.588], [5.549, 5.168, 17.384], [4.167, 2.65, 19.367], [7.782, 6.567, 23.1], [4.278, 7.815, 21.522], [0.782, 10.346, 21.708], [8.012, 1.504, 16.244], [2.53, 2.608, 23.484], [7.777, 2.568, 21.524], [2.269, 1.43, 19.411], [0.689, 7.878, 19.339], [6.034, 7.857, 23.477], [7.781, 1.316, 23.108], [4.283, 10.342, 21.721], [2.532, 3.976, 22.008], [8.981, 10.01, 16.386], [8.527, 8.494, 14.02], [1.36, 3.283, 14.84], [7.532, 2.758, 14.778], [6.032, 9.229, 22.005], [9.531, 9.232, 21.994], [5.941, 10.017, 17.758], [3.017, 7.277, 16.919], [7.516, 0.647, 18.429], [4.282, 6.562, 23.105], [2.526, 7.86, 23.475], [9.524, 2.612, 23.486], [7.778, 7.817, 21.515], [9.035, 5.103, 17.891], [1.687, 7.676, 15.511], [9.533, 5.422, 23.528], [4.281, 5.091, 21.715], [9.461, 3.895, 19.752], [9.532, 7.863, 23.465], [4.383, 5.446, 13.959], [4.278, 2.564, 21.525], [2.53, 9.228, 22.0], [1.919, 1.111, 16.571], [0.79, 3.425, 17.461], [4.098, 5.932, 15.864], [6.069, 8.876, 19.824], [7.774, 7.646, 19.36], [9.533, 0.168, 23.526], [6.032, 5.416, 23.528], [9.414, 6.709, 16.629], [7.152, 8.357, 17.577], [7.944, 2.345, 19.439], [2.527, 0.166, 23.529], [9.601, 6.554, 19.296], [7.781, 5.095, 21.712], [0.784, 7.817, 21.511], [6.029, 2.608, 23.479], [9.53, 3.98, 22.009], [6.063, 3.316, 19.89], [7.244, 5.775, 18.505], [10.062, 1.628, 15.812], [0.293, 5.626, 14.942], [9.843, 1.433, 19.214], [8.251, 8.19, 15.963], [0.438, 9.751, 15.203], [9.49, 10.274, 18.294], [4.537, 6.588, 18.304], [4.3, 7.968, 19.61], [8.741, 6.327, 12.347], [1.728, 6.64, 18.235], [8.597, 5.227, 13.871], [7.109, 7.728, 9.789], [1.227, 2.304, 13.032], [2.804, 6.072, 12.911], [4.481, 3.607, 17.682], [4.52, 3.549, 13.719], [7.795, 3.159, 17.646]]}, "structure_after_r2SCAN": {"cell_angstrom": [10.5, 10.5, 29.0], "elements": "O Si O O O Si Si Si Si O O Si O O Si O O Si O O O Si O O O O O Si Si Si O O O O O Si O Si O Si O O O Si Si O O O Si Si O O Si O Si O O O O O O Si O O Si O O O O O O Si Hf O O Hf O Hf O Hf O O Hf O Hf O O O O O Hf Hf Hf O O Hf O O O Hf O Hf O Hf O O O O Hf Hf Hf Hf O Hf O O O Hf O O O O O Hf O Hf O O O O Hf O O O O Hf O O O O O Hf O O O La O Mg La Mg O Mg Mg O O Mg Mg O O O O", "tags": "00010110100001111010110111100011010001011100000110011110100001100101011122221121112222111111222122112222111122111222211221212211111221112122221111111111111111111", "positions_angstrom": [[9.705, 2.914, 5.546], [5.353, 4.503, 6.957], [2.316, 9.972, 6.07], [4.814, 3.989, 11.092], [0.91, 6.389, 7.886], [5.947, 5.34, 11.267], [5.044, 10.395, 12.047], [0.956, 6.766, 6.287], [1.462, 6.84, 12.127], [6.154, 0.969, 8.152], [7.594, 1.298, 5.984], [10.492, 2.656, 8.696], [0.578, 3.699, 7.601], [8.281, 0.092, 12.242], [4.026, 3.76, 9.519], [1.588, 6.86, 10.493], [1.751, 10.102, 10.64], [9.18, 1.547, 6.322], [5.327, 10.204, 10.417], [6.654, 5.392, 6.577], [2.66, 2.557, 11.88], [1.987, 9.872, 12.23], [1.204, 1.643, 9.074], [3.594, 9.848, 12.445], [5.735, 5.866, 12.768], [6.101, 9.46, 12.824], [7.539, 4.737, 11.242], [7.882, 5.614, 7.583], [3.874, 9.891, 6.607], [2.011, 6.292, 9.072], [0.189, 9.551, 17.774], [5.688, 6.475, 10.24], [5.508, 2.968, 6.44], [6.059, 5.251, 15.469], [10.183, 0.298, 5.973], [0.75, 9.684, 6.536], [4.953, 0.424, 5.904], [7.706, 9.133, 12.636], [9.308, 1.839, 7.921], [4.145, 2.777, 12.304], [9.76, 0.326, 10.172], [2.647, 4.657, 9.444], [0.666, 5.363, 5.464], [6.073, 1.426, 6.586], [3.725, 6.947, 6.769], [9.153, 5.271, 6.738], [5.13, 4.514, 8.578], [0.051, 6.19, 12.565], [0.423, 2.529, 16.038], [10.303, 4.247, 6.279], [4.221, 5.457, 6.312], [9.837, 3.595, 9.864], [0.736, 0.136, 9.509], [9.876, 2.174, 12.195], [8.213, 3.709, 10.079], [3.804, 10.355, 8.171], [7.823, 2.187, 10.525], [2.442, 7.147, 5.833], [4.506, 8.368, 6.532], [0.769, 9.697, 8.169], [0.193, 8.203, 6.07], [7.446, 4.498, 14.891], [5.14, 1.495, 12.31], [7.91, 7.113, 8.233], [4.909, 0.551, 9.121], [1.256, 0.345, 13.284], [7.689, 4.542, 8.804], [4.212, 2.111, 9.449], [3.37, 6.848, 8.366], [1.412, 8.397, 12.584], [7.919, 8.003, 11.483], [8.976, 1.24, 11.32], [0.118, 6.725, 22.97], [0.11, 2.723, 21.402], [0.118, 5.248, 21.586], [3.616, 1.471, 22.983], [1.892, 9.138, 19.705], [1.972, 10.592, 18.068], [1.868, 5.574, 23.402], [0.167, 2.971, 19.272], [8.664, 4.433, 16.006], [8.711, 9.174, 19.649], [5.366, 4.134, 21.876], [5.368, 0.323, 23.409], [0.115, 1.468, 22.982], [7.114, 10.501, 21.588], [3.362, 9.165, 17.31], [1.903, 4.014, 19.798], [5.76, 0.591, 15.962], [3.914, 0.939, 18.477], [4.968, 5.259, 17.32], [3.505, 2.804, 19.238], [7.117, 6.724, 22.973], [3.613, 7.972, 21.395], [0.116, 10.503, 21.581], [7.434, 1.679, 16.104], [1.865, 2.765, 23.357], [7.112, 2.724, 21.397], [1.615, 1.569, 19.286], [0.058, 8.04, 19.19], [5.369, 8.014, 23.35], [7.116, 1.472, 22.981], [3.617, 10.499, 21.594], [1.866, 4.132, 21.881], [8.37, 10.206, 16.256], [8.405, 8.593, 14.001], [0.92, 3.379, 14.751], [7.076, 2.948, 14.615], [5.366, 9.386, 21.878], [8.865, 9.389, 21.867], [5.326, 10.2, 17.624], [2.504, 7.381, 16.823], [6.871, 0.814, 18.345], [3.617, 6.719, 22.978], [1.86, 8.017, 23.348], [8.859, 2.768, 23.359], [7.112, 7.974, 21.388], [8.434, 5.307, 17.839], [1.156, 7.788, 15.447], [8.867, 5.579, 23.4], [3.616, 5.248, 21.587], [8.819, 4.059, 19.625], [8.867, 8.019, 23.338], [4.258, 5.468, 13.977], [3.613, 2.72, 21.397], [1.865, 9.385, 21.873], [1.376, 1.207, 16.439], [0.283, 3.538, 17.34], [3.625, 6.051, 15.803], [5.42, 9.036, 19.697], [7.132, 7.84, 19.25], [8.868, 0.324, 23.398], [5.367, 5.572, 23.401], [8.9, 6.882, 16.605], [6.555, 8.544, 17.443], [7.28, 2.531, 19.297], [1.862, 0.322, 23.401], [8.977, 6.727, 19.245], [7.116, 5.251, 21.585], [0.119, 7.973, 21.384], [5.363, 2.765, 23.352], [8.864, 4.136, 21.882], [5.398, 3.528, 19.749], [6.646, 5.969, 18.395], [9.516, 1.793, 15.704], [-0.123, 5.715, 14.95], [9.184, 1.622, 19.046], [7.764, 8.338, 15.9], [-0.102, 9.893, 15.06], [8.859, 10.448, 18.164], [3.964, 6.657, 18.265], [3.659, 8.116, 19.486], [8.628, 6.298, 12.203], [1.164, 6.814, 18.139], [8.236, 5.416, 13.837], [7.027, 7.714, 9.748], [1.078, 2.347, 12.984], [2.686, 6.095, 12.912], [3.818, 3.739, 17.547], [4.263, 3.576, 13.696], [7.089, 3.345, 17.507]]}, "run_times": ["melt and quench of 2 cells with the learned potential PET-MAD, 64 runs (161 atoms): 1,964 to 5,217 s each on 4 vCPUs (AMD EPYC, Intel Xeon).", "r²SCAN relaxation, 127 runs (161 atoms): 102 to 968 s each on 16 vCPUs (AMD EPYC, Intel Xeon).", "HSE06 single point, 4 runs (161 atoms): 380 to 702 s each on 16 vCPUs (AMD EPYC, Intel Xeon)."]}